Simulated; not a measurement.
{"formula": "Y2AlGe3", "space_group": "Pnma", "property": "surface energy and work function", "of": {"face": "(1 0 0)", "termination": "half a plane of Y, with half a plane of Ge at 0.59 Å, half a plane of Y at 1.08 Å and Ge at 1.34 Å beneath it as cut"}, "method": {"name": "r²SCAN on a slab", "program": "dft", "known_error": "In our r²SCAN tests, work functions were 0.2 eV too low on average and up to 0.7 (37 faces of 16 crystals), and five elements' mean surface energies within 21% of measurement; compounds' are untested."}, "notes": ["The surface stress is rough: in our test on one face of a metal, it went from 0.8 to 1.9 N/m with the mesh and the thickness.", "The cut isn't flat, but goes round some atoms.", "The cut breaks 21.5 Y–Ge (2.96 to 3.14 Å) and 2.7 Ge–Ge (2.65 Å) bonds per nm², for the two new faces together.", "The slab is bare and stoichiometric. A learned potential (PET-OMat) chose its cut and starting positions, from which r²SCAN relaxed it. A reconstruction may have been missed, and no other thickness was tried."], "structure": {"cell": {"a": 6.803, "b": 4.21, "c": 17.692}, "sites": [["Y", "4c", 0.1751, 0.25, 0.203], ["Y", "4c", 0.1661, 0.25, 0.4137], ["Al", "4c", 0.4484, 0.25, 0.5622], ["Ge", "4c", 0.0267, 0.25, 0.6774], ["Ge", "4c", 0.1374, 0.25, 0.8136], ["Ge", "4c", 0.2475, 0.25, 0.0332]], "relaxed_in": "r²SCAN", "starting_structure": "a calculated one from the Materials Project", "slab": {"atoms": 48, "thickness_A": 13.6, "surface_cell": {"a": 4.21, "b": 17.69, "gamma": 90.0}}}, "values": {"surface_energy_J_per_m2": 0.94, "work_function_eV": 3.03, "tensile_surface_stress_averaged_over_directions_N_per_m": 0.1, "outer_atoms_move_out_from_slab_middle_A": {"Y": -0.44}}, "ground_state": {"method": "r²SCAN", "program": "dft", "energy_above_hull_meV_per_atom": 6, "magnetic_order": "none"}, "notes_on_the_results": {"notes": ["Another cut of this face gives 0.81 J/m²."]}, "run_times": {"this_property": ["The learned potential PET-OMat, first guess at the structure, which DFT may not use (24 atoms): 9 s on 4 vCPUs (AMD EPYC).", "The learned potential PET-OMat, screening and relaxations of candidate slabs, 3 runs (at most 112 atoms): from 66 s (1 face) to 5.3 min (14 faces) on 16 vCPUs (AMD EPYC), summing to 8.0 min.", "r²SCAN relaxation in a fixed cell, 2 runs (48 atoms, cell with vacuum, 6 steps): 67 s (18 k-points) and 74 s (27 k-points) on 16 vCPUs (AMD EPYC).", "r²SCAN relaxation in a fixed cell (48 atoms, 27 k-points, cell with vacuum, 7 steps): 7 s on one H100 GPU.", "r²SCAN relaxation in a fixed cell (24 atoms, 54 k-points, cell with vacuum, 7 steps): 2.2 min on 4 vCPUs (AMD EPYC 9R45).", "r²SCAN single point, 3 runs: from 43 s (24 atoms, 520 k-points) to 2.3 min (48 atoms, 52 k-points, cell with vacuum) on 16 vCPUs (AMD EPYC), summing to 4.2 min.", "r²SCAN single point, 4 runs: from 1.9 min (48 atoms, 39 k-points, cell with vacuum) to 3.4 min (24 atoms, 104 k-points, cell with vacuum) on 4 vCPUs (Intel Xeon), summing to 10 min.", "r²SCAN relaxation in a fixed cell, 2 runs (cell with vacuum): 22 s (24 atoms, 54 k-points, 6 steps) and 59 s (48 atoms, 18 k-points, 7 steps) on 16 vCPUs (AMD EPYC).", "r²SCAN single point, 2 runs (cell with vacuum): 41 s (24 atoms, 104 k-points) and 54 s (48 atoms, 39 k-points) on 16 vCPUs (AMD EPYC).", "Together these used 5.5 vCPU-hours and 7 s of an H100.", "These runs were for 6 cuts of its faces together."]}}